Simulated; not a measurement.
{"formula": "CsSr2Nb3O10", "space_group": "P4/mmm", "property": "surface energy and band edges", "of": {"face": "(1 0 0)", "terminations": ["CsSr2O3, with Nb3O7 at 1.97 Å beneath it as cut", "Nb3O7, with CsSr2O3 at 1.97 Å beneath it as cut"]}, "method": {"name": "r²SCAN on a slab", "program": "dft"}, "notes": ["The cut breaks 13.2 Sr–O (2.62 to 2.97 Å), 6.6 Cs–O (3.21 Å) and 4.9 Nb–O (1.97 to 2.01 Å) bonds per nm², for the two new faces together.", "The slab's two sides differ, so its energy and stress are their means, and any pair of numbers is in the order of the terminations.", "The slab is bare and stoichiometric. A learned potential (PET-OMat) chose its cut.", "The remaining notes are on the crystal's structure and ground state.", "The gap in r²SCAN is typically 20 to 30% too narrow, by our tests."], "caution": "Some of these results are doubtful; see the notes after them.", "structure": {"cell": {"a": 3.944, "c": 15.415}, "sites": [["Cs", "1a", 0, 0, 0], ["Sr", "2g", 0, 0, 0.3562], ["Nb", "1d", 0.5, 0.5, 0.5], ["Nb", "2h", 0.5, 0.5, 0.2178], ["O", "2e", 0, 0.5, 0.5], ["O", "2h", 0.5, 0.5, 0.1036], ["O", "2h", 0.5, 0.5, 0.3736], ["O", "4i", 0, 0.5, 0.2443]], "relaxed_in": "r²SCAN", "starting_structure": "a calculated one from the Materials Project", "slab": {"atoms": 80, "thickness_A": 19.7, "surface_cell": {"a": 3.94, "b": 15.41, "gamma": 90.0}}}, "values": {"mean_surface_energy_J_per_m2": null, "ionisation_energy_eV": null, "electron_affinity_eV": null}, "ground_state": {"method": "r²SCAN", "program": "dft", "energy_above_hull_meV_per_atom": 0, "magnetic_order": "none"}, "notes_on_the_results": {"notes": ["As cut, the slab has an electric field inside, from a polar cut or from charge that passes between its sides, and it wasn't relaxed. Another termination of this face needn't have one. Such a field tilts a slab's levels, and makes its energy depend on its thickness. So its figures are unreliable, and none is given as a value."], "on_the_method": {"known_error": "None applies, since it gives no value."}}, "run_times": {"this_property": ["The learned potential PET-OMat, first guess at the structure, which DFT may not use (16 atoms): 14 s on 4 vCPUs (AMD EPYC).", "The learned potential PET-OMat, screening and relaxations of candidate slabs, 5 runs (at most 128 atoms): from 1.8 min (1 face) to 9.5 min (13 faces) on 16 vCPUs, summing to 26 min.", "r²SCAN single point, 16 runs: from 20 s (96 atoms, 2 k-points, cell with vacuum) to 4.1 min (96 atoms, 42 k-points, cell with vacuum) on 16 vCPUs, summing to 24 min.", "r²SCAN single point, 6 runs: from 12 s (16 atoms, 84 k-points) to 24 s (32 atoms, 48 k-points) on 4 vCPUs (AMD EPYC), summing to 98 s.", "r²SCAN relaxation in a fixed cell, 6 runs (cell with vacuum): from 26 s (48 atoms, 5 k-points, 8 steps) to 11 min (80 atoms, 12 k-points, 14 steps) on 16 vCPUs, summing to 20 min.", "r²SCAN single point with band energies, 3 runs (cell with vacuum): from 2.8 min (80 atoms, 16 k-points, bands at 21 k-points) to 6.0 min (192 atoms, 6 k-points, bands at 10 k-points) on 16 vCPUs, summing to 12 min.", "r²SCAN single point with band energies (16 atoms, 36 k-points, bands at 1 k-point): 7 s on 4 vCPUs (AMD EPYC).", "HSE06 single point with band energies (16 atoms, 36 k-points, bands at 2 k-points): 12 s on 16 vCPUs (AMD EPYC).", "HSE06 single point (96 atoms, 2 k-points, cell with vacuum): 5.1 min on 16 vCPUs (AMD EPYC).", "Together these used 24 vCPU-hours.", "These runs were for 5 cuts of its faces together."]}}